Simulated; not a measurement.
{"formula": "BiInTeS2", "space_group": "P2_1/m", "property": "point defect", "of": {"defect": "Sn on In's site"}, "method": {"name": "HSE06 supercell at one k-point, with the atoms held where r²SCAN+rVV10 left them after a search in PBEsol, and corrected for its size", "program": "VASP 6.6.1, with our DFT code for the band gap and the permittivities, and pydefect 0.10.1 for the correction"}, "notes": ["Charges from +1 to −1 were calculated, in a supercell of 50 atoms whose images lie 11.0 Å apart. There, at one mean-value k-point, away from Γ, VASP relaxed eleven defect structures with PBEsol, and then, with r²SCAN+rVV10, the best at each charge that the defect held. A relaxation stops, often at its first step in the second functional, once it is predicted to gain under 4 meV more in the first or 8 meV in the second, and that gain is counted. One that runs out of steps may have up to 50 meV left. The size correction (after Kumagai and Oba) uses a static permittivity of 20 to 109 by axis.", "Only the nearest neighbours are listed, so longer bonds may be left out.", "The remaining notes are on the crystal's structure and ground state.", "With spin–orbit coupling a gap in r²SCAN+rVV10 is usually too narrow, so it needn't be nearer the real one than the gap without."], "caution": "Some of these results are doubtful; see the notes after them.", "structure": {"cell": {"a": 6.748, "b": 5.321, "c": 7.947, "beta": 96.66}, "sites": [["Bi", "2e", 0.2416, 0.25, 0.4084], ["In", "2e", 0.1172, 0.25, 0.8619], ["Te", "2e", 0.4946, 0.25, 0.7628], ["S", "2e", 0.9015, 0.25, 0.5711], ["S", "2e", 0.9453, 0.25, 0.1215]], "relaxed_in": "r²SCAN+rVV10", "starting_structure": "a calculated one from the Alexandria database"}, "values": {"host_band_gap_eV": 1.61, "stable_charges": [1, -1], "further_charges_may_be_stable": true, "transition_levels": [{"charges": "+1/-1", "above_valence_band_eV": 1.3, "below_conduction_band_eV": 0.31}]}, "ground_state": {"method": "r²SCAN+rVV10", "program": "our DFT code", "energy_above_hull_meV_per_atom": 110, "magnetic_order": "none"}, "notes_on_the_results": {"notes": ["VASP then ran HSE06 on three of the defect's structures and on the perfect cell, with the atoms held. Those are the states that were stable in r²SCAN or might become so, and the hybrid hasn't tested any other charge. The valence-band top is the perfect cell's highest level, moved by r²SCAN's step from its k-point to the true top, and the gap of 1.6 eV is HSE06's by our DFT code. These values leave out spin–orbit coupling, which narrows the ground state's gap by 0.12 eV.", "As the Fermi level rises through the gap, the defect's charge goes from +1 to −1. (+1/−1) lies 1.30 eV above the valence-band top and 0.31 eV below the conduction-band bottom. It takes more than one electron at once, but there the charge 0 lies 0.08 eV higher, so near that a negative U isn't shown.", "Counting from the valence-band top, the study from r²SCAN+rVV10's energies, in the same gap, has (+1/−1) at 1.23 eV. Not all of that study's levels are settled.", "At a charge of +1, it has 4 S at 2.44 to 2.67 Å and 1 Te at 2.75 Å, where In had 4 S at 2.48 to 2.70 Å and 1 Te at 2.75 Å. At a charge of −1, it has 4 S at 2.66 to 2.75 Å and 1 Te at 3.02 Å, where In had 4 S at 2.48 to 2.70 Å and 1 Te at 2.75 Å.", "The remaining notes are on the crystal's structure and ground state.", "Spin–orbit coupling narrows the gap in r²SCAN+rVV10 little, if at all. In our tests on such compounds of Pb, Bi or Po, that gap was typically 20 to 30% narrower than HSE06's, which may itself be too wide."], "on_the_method": {"known_error": "Twenty donors' levels were 0.13 eV from measured ones on average, but the eight deeper than 0.1 eV were 0.3 off and the worst 1.2."}}, "run_times": {"this_property": ["Our DFT code, r²SCAN single point, 2 runs (10 atoms): 6 s (36 k-points) and 17 s (150 k-points) on 4 vCPUs (AMD EPYC).", "Our DFT code, r²SCAN single point with band energies (10 atoms, 36 k-points, bands at 97 k-points): 9 s on 16 vCPUs (AMD EPYC).", "Our DFT code, r²SCAN single point with band energies, 4 runs (10 atoms): from 9 s (36 k-points, bands at 10 k-points) to 22 s (36 k-points, bands at 67 k-points) on 4 vCPUs, summing to 55 s.", "Our DFT code, HSE06 single point with band energies (10 atoms, 75 k-points, bands at 9 k-points): 6.4 min on 16 vCPUs (AMD EPYC).", "Our DFT code, r²SCAN DFPT Γ-point phonons, permittivity and Born charges with their ground state (10 atoms, 60 k-points, 280-point k-mesh for the density and further k-points of its own for the field's response): 98 s on 16 vCPUs (AMD EPYC).", "Our DFT code, r²SCAN DFPT Γ-point phonons with their ground state (10 atoms, 210 k-points): 56 s on 16 vCPUs (AMD EPYC).", "pydefect, finite-size charge corrections, 15 runs: 2 to 3 s each on 4 vCPUs (AMD EPYC), summing to 39 s.", "Its runs, timed or not, include those on the perfect crystal, and the semilocal search for the defect's structures."]}}